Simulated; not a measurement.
{"material": "amorphous SiO₂/largely crystalline HfO₂ with an oxide layer of 75% Ce and 25% Al", "family": "dipole layers between amorphous silica and largely crystalline hafnia", "design": {"dopant": "Al", "codopant": "Ce", "share": 75}, "added_cations_1e14_per_cm2": {"Al": 1.81, "Ce": 5.44}, "method": "Learned potentials made this structure. NEP89 quenched the two films, and PET-MAD relaxed them, and then, with every mass set to 25 u, melted the middle of the stack at 5000 K, held it at 3200 K for 4.5 ps, cooled it to 1400 K in 9 ps and then to 100 K, and relaxed it. r²SCAN at 500 eV (PAW, Γ point, dipole correction) then relaxed it for up to 12 steps, towards 0.12 eV/Å. Atoms tagged 0 stayed where the potentials put them, and those tagged 2 moved as one body. The undoped stacks' and crystalline oxides' values were calculated beforehand in the DFT code, with the same PAW files. A threshold shift is the vacuum step of a blank, which is the same stack with a layer of HfO₂, less this stack's.", "check_against_measurements": "This method missed its check: for six elements, differences between mean shifts were 0.32 V off, where 0.25 was allowed and predicting no change gives 0.44. That supports a large change's direction, and not its size. The other quantities are unchecked. Measured with Al alone, in other stacks: +40 mV for each 10¹⁴/cm² (Suarez-Segovia et al., IEEE Electron Device Letters), and +0.12 V for 0.56 nm of its oxide (Zheng et al., IEEE Transactions on Electron Devices, 2022). No measured shift was compared for Ce.", "limits": "There is no silicon channel, gate metal or fixed charge, and the layer was put at the interface by hand. The potentials have no explicit long-range electrostatics. PET-MAD's energies favour large dipoles more than r²SCAN's do, so it probably exaggerates differences between layers. The slab's free faces can set its gap. The melt's height is fixed by an assumed volume for each oxide, which the added thickness mostly repeats.", "note": "This is one small glass. Its step scatters from glass to glass by 0.6 to 1.2 V, depending on the layer, so only the mean of many is a prediction. A state's shares are as the DFT code divides it among the atoms, and another division would give other shares.", "zero_of_the_shifts": "The blank only adds HfO₂ to HfO₂, which should shift nothing, yet its vacuum step lies 0.26 ± 0.05 V from that of the stack with no layer, for an unknown cause. So the zero of these shifts is unsure by about that much, and those from the blank were mostly more negative than the measured ones.", "threshold_shift_of_all_cells_V": {"mean": -0.369, "standard_error": 0.062, "cells": 121, "mean_from_the_stack_with_no_layer": -0.102}, "r2SCAN": {"vacuum_step_hafnia_less_silica_eV": -1.588, "slab_gap_eV": 0.763, "highest_filled_state_shares": {"Si": 0.0, "O": 0.93, "Hf": 0.05, "Ce": 0.01, "Al": 0.0}, "lowest_empty_state_shares": {"Si": 0.0, "O": 0.04, "Hf": 0.0, "Ce": 0.96, "Al": 0.0}, "threshold_shift_V": -0.253, "largest_force_left_eV_per_angstrom": 0.078, "dopants": {"Al": {"effective_coordination_number": 4.36, "oxygen_bond_angstrom": 1.803, "share_of_its_oxygens_on_Si": 0.33, "share_of_its_oxygens_on_Hf": 0.67}, "Ce": {"effective_coordination_number": 5.17, "oxygen_bond_angstrom": 2.253, "share_of_its_oxygens_on_Si": 0.27, "share_of_its_oxygens_on_Hf": 0.69}}, "Si_O_Si_bridges": 42, "oxygens_on_one_Si": 12, "O_O_bonds": 0}, "structure_from_the_learned_potentials": {"cell_angstrom": [10.5, 10.5, 29.0], "elements": "Si O O O O Si Si O O O Si O Si O O Si Si O Si Si O O O O O O O Si O O Si O O O O O O O Si O Si Si O O Si O Si O O O O Si O O O O Si O O O Si O O Si O O Si O O Si Si Si O O O O Hf O O Hf Hf O O O O O Hf O O O O O Hf O O O Hf O O O O O O Hf O O Hf Hf Hf O O O O O Hf O O Hf Hf Hf O O Hf O O Hf O O O O Hf Hf O O Hf O Hf O Hf Hf O Hf Hf O Ce O O O O Ce O O Ce Al Ce O O O O O Ce O O O Ce Al O", "tags": "11111010010010001101010101001101001111001001101010010010000111100101101111211121121112111212112221221111212212122111111222222121212211222212222211111111111111111111111", "positions_angstrom": [[2.574, 9.529, 17.203], [5.658, 6.341, 11.313], [5.007, 4.854, 13.523], [10.05, 9.487, 11.403], [6.781, 1.695, 13.158], [1.683, 9.349, 5.739], [9.114, 6.99, 9.355], [3.358, 4.165, 8.335], [4.925, 0.256, 5.497], [8.345, 8.275, 9.896], [9.61, 0.079, 5.924], [5.833, 0.377, 7.964], [4.328, 2.405, 11.093], [0.012, 7.313, 8.616], [5.95, 8.423, 5.167], [5.747, 9.278, 8.233], [9.035, 2.515, 9.623], [5.231, 3.744, 11.138], [7.364, 8.308, 6.011], [6.35, 0.484, 12.194], [2.105, 6.207, 7.583], [10.187, 4.132, 11.927], [8.967, 1.576, 5.745], [1.319, 0.663, 12.072], [4.511, 8.769, 7.288], [5.456, 8.589, 9.681], [7.072, 8.589, 7.595], [4.584, 9.181, 5.694], [9.983, 1.304, 10.114], [3.198, 2.579, 12.254], [1.116, 0.447, 8.044], [5.134, 1.022, 11.289], [8.209, 4.13, 6.436], [3.106, 8.949, 5.016], [8.151, 2.837, 10.946], [9.729, 8.271, 15.141], [7.497, 10.36, 11.207], [10.409, 2.327, 19.326], [8.014, 2.541, 6.668], [8.266, 6.064, 8.336], [8.456, 9.047, 11.321], [0.682, 6.831, 7.211], [0.907, 7.991, 6.133], [3.198, 0.457, 13.913], [4.68, 7.395, 10.528], [1.533, 2.036, 8.029], [0.432, 0.191, 10.786], [8.243, 2.182, 8.239], [1.57, 5.14, 10.073], [2.145, 10.183, 7.051], [6.48, 2.259, 6.26], [2.314, 1.537, 13.086], [10.131, 0.107, 7.481], [10.202, 5.732, 6.555], [1.319, 2.21, 14.149], [7.892, 6.78, 5.842], [8.597, 5.654, 6.786], [3.987, 2.076, 7.069], [8.492, 9.428, 5.604], [9.6, 6.118, 10.612], [5.814, 4.929, 12.134], [3.77, 6.499, 9.527], [9.977, 3.811, 9.327], [5.31, 1.259, 6.701], [0.48, 10.253, 5.045], [3.538, 2.08, 9.72], [3.064, 2.584, 8.267], [1.353, 10.288, 9.517], [3.788, 8.143, 11.646], [2.675, 5.5, 8.902], [0.039, 4.81, 10.491], [8.621, 3.683, 12.292], [0.33, 5.278, 15.104], [6.642, 2.846, 16.539], [1.916, 9.264, 22.17], [3.919, 9.352, 16.231], [8.205, 1.638, 17.027], [5.796, 0.556, 18.022], [8.915, 9.264, 22.169], [5.074, 7.378, 16.675], [3.343, 4.271, 18.092], [3.666, 8.938, 23.983], [2.279, 3.142, 19.323], [9.067, 5.535, 18.27], [3.769, 0.639, 20.322], [1.912, 1.291, 21.969], [0.193, 4.137, 18.5], [0.085, 7.819, 19.756], [3.578, 5.419, 20.27], [5.415, 4.012, 22.169], [7.646, 2.413, 19.062], [8.916, 4.016, 22.172], [5.067, 6.91, 19.96], [3.488, 7.995, 20.359], [3.665, 1.245, 23.923], [0.164, 6.497, 23.933], [3.667, 10.377, 22.452], [3.518, 6.177, 15.81], [7.166, 6.496, 23.928], [1.917, 4.016, 22.167], [9.296, 3.397, 17.016], [1.714, 5.628, 18.191], [6.165, 5.59, 16.145], [5.511, 1.515, 19.796], [0.168, 3.686, 23.982], [7.089, 0.13, 20.326], [5.415, 7.791, 23.559], [0.164, 10.379, 22.453], [6.944, 9.31, 18.445], [7.164, 3.686, 23.984], [1.412, 3.48, 16.921], [0.165, 8.939, 23.982], [8.913, 1.292, 21.972], [4.876, 5.838, 18.201], [1.88, 1.248, 19.752], [8.934, 2.97, 13.731], [0.153, 5.232, 20.34], [9.013, 6.678, 19.908], [9.009, 1.038, 19.912], [8.915, 7.792, 23.559], [8.917, 6.543, 21.975], [3.667, 6.496, 23.931], [5.415, 2.54, 23.558], [5.413, 1.291, 21.972], [0.165, 1.246, 23.925], [1.888, 6.96, 19.811], [7.164, 8.937, 23.983], [5.17, 8.365, 18.477], [5.413, 6.539, 21.975], [0.25, 0.073, 20.366], [8.916, 2.54, 23.558], [1.914, 7.793, 23.562], [2.312, 8.066, 17.877], [7.113, 0.599, 15.57], [0.166, 5.131, 22.46], [5.416, 9.262, 22.167], [3.666, 5.129, 22.457], [7.166, 1.244, 23.929], [0.153, 3.284, 15.384], [7.166, 5.128, 22.457], [1.914, 6.543, 21.978], [1.916, 2.54, 23.555], [7.167, 10.378, 22.455], [3.665, 3.686, 23.982], [0.309, 9.946, 14.422], [1.247, 9.687, 16.256], [5.878, 9.779, 13.191], [7.007, 8.319, 16.701], [9.584, 1.373, 15.541], [6.952, 4.52, 18.069], [4.983, 3.169, 18.823], [7.066, 5.33, 20.198], [7.558, 8.571, 14.498], [8.174, 1.384, 14.206], [5.021, 1.47, 16.074], [4.109, 3.517, 16.172], [7.398, 7.902, 19.75], [1.836, 8.12, 14.173], [7.419, 4.759, 12.437], [2.56, 0.403, 18.048], [1.246, 6.91, 15.896], [5.467, 7.7, 14.646], [8.676, 0.007, 18.168], [8.058, 8.042, 12.509], [3.896, 8.777, 13.657], [4.748, 4.948, 15.224], [8.82, 10.328, 13.652]]}, "structure_after_r2SCAN": {"cell_angstrom": [10.5, 10.5, 29.0], "elements": "Si O O O O Si Si O O O Si O Si O O Si Si O Si Si O O O O O O O Si O O Si O O O O O O O Si O Si Si O O Si O Si O O O O Si O O O O Si O O O Si O O Si O O Si O O Si Si Si O O O O Hf O O Hf Hf O O O O O Hf O O O O O Hf O O O Hf O O O O O O Hf O O Hf Hf Hf O O O O O Hf O O Hf Hf Hf O O Hf O O Hf O O O O Hf Hf O O Hf O Hf O Hf Hf O Hf Hf O Ce O O O O Ce O O Ce Al Ce O O O O O Ce O O O Ce Al O", "tags": "11111010010010001101010101001101001111001001101010010010000111100101101111211121121112111212112221221111212212122111111222222121212211222212222211111111111111111111111", "positions_angstrom": [[2.333, 9.521, 17.129], [5.633, 6.36, 11.31], [4.944, 4.85, 13.468], [10.012, 9.58, 11.472], [6.709, 1.71, 13.098], [1.683, 9.349, 5.739], [9.112, 7.004, 9.342], [3.358, 4.165, 8.335], [4.925, 0.256, 5.497], [8.4, 8.342, 9.842], [9.61, 0.079, 5.924], [5.833, 0.377, 7.964], [4.292, 2.414, 11.078], [0.012, 7.313, 8.616], [5.95, 8.423, 5.167], [5.747, 9.278, 8.233], [9.044, 2.541, 9.608], [5.222, 3.735, 11.096], [7.364, 8.308, 6.011], [6.294, 0.474, 12.162], [2.105, 6.207, 7.583], [10.153, 4.146, 11.908], [8.967, 1.576, 5.745], [1.407, 0.59, 12.108], [4.511, 8.769, 7.288], [5.471, 8.59, 9.685], [7.072, 8.589, 7.595], [4.584, 9.181, 5.694], [10.031, 1.383, 10.18], [3.136, 2.646, 12.208], [1.116, 0.447, 8.044], [5.045, 1.001, 11.295], [8.209, 4.13, 6.436], [3.106, 8.949, 5.016], [8.118, 2.862, 10.902], [9.586, 8.167, 14.978], [7.452, 10.381, 11.168], [10.156, 2.333, 19.084], [8.014, 2.541, 6.668], [8.266, 6.064, 8.336], [8.433, 9.088, 11.275], [0.682, 6.831, 7.211], [0.907, 7.991, 6.133], [3.329, 0.672, 13.974], [4.663, 7.404, 10.504], [1.533, 2.036, 8.029], [0.455, 0.226, 10.809], [8.243, 2.182, 8.239], [1.568, 5.158, 10.078], [2.145, 10.183, 7.051], [6.48, 2.259, 6.26], [2.317, 1.597, 13.099], [10.131, 0.107, 7.481], [10.202, 5.732, 6.555], [1.245, 2.221, 14.102], [7.892, 6.78, 5.842], [8.597, 5.654, 6.786], [3.987, 2.076, 7.069], [8.492, 9.428, 5.604], [9.59, 6.146, 10.613], [5.775, 4.93, 12.092], [3.784, 6.49, 9.506], [9.97, 3.846, 9.308], [5.31, 1.259, 6.701], [0.48, 10.253, 5.045], [3.517, 2.067, 9.713], [3.064, 2.584, 8.267], [1.33, 10.286, 9.527], [3.723, 8.161, 11.578], [2.675, 5.5, 8.902], [0.03, 4.838, 10.48], [8.582, 3.701, 12.241], [0.204, 5.309, 14.939], [6.499, 2.977, 16.458], [1.636, 9.329, 22.077], [3.668, 9.347, 16.143], [8.103, 1.784, 16.956], [5.489, 0.641, 17.901], [8.635, 9.329, 22.075], [4.817, 7.492, 16.607], [3.095, 4.344, 18.062], [3.387, 9.003, 23.89], [2.0, 3.203, 19.256], [8.803, 5.6, 18.183], [3.48, 0.692, 20.203], [1.632, 1.356, 21.875], [-0.037, 4.215, 18.394], [-0.135, 7.874, 19.655], [3.312, 5.483, 20.136], [5.136, 4.077, 22.075], [7.459, 2.535, 18.936], [8.636, 4.081, 22.079], [4.837, 6.994, 19.872], [3.268, 8.053, 20.327], [3.385, 1.31, 23.83], [-0.116, 6.562, 23.84], [3.387, 10.442, 22.359], [3.311, 6.251, 15.668], [6.886, 6.561, 23.835], [1.637, 4.08, 22.074], [9.156, 3.536, 16.838], [1.462, 5.693, 18.105], [5.977, 5.722, 16.065], [5.2, 1.554, 19.703], [-0.112, 3.751, 23.889], [6.805, 0.218, 20.209], [5.135, 7.856, 23.465], [-0.115, 10.444, 22.36], [6.714, 9.416, 18.339], [6.884, 3.751, 23.891], [1.276, 3.568, 16.825], [-0.115, 9.004, 23.888], [8.633, 1.357, 21.879], [4.636, 5.933, 18.1], [1.582, 1.3, 19.644], [8.869, 2.957, 13.668], [-0.133, 5.257, 20.241], [8.793, 6.753, 19.82], [8.739, 1.13, 19.826], [8.635, 7.857, 23.466], [8.637, 6.608, 21.881], [3.387, 6.56, 23.837], [5.135, 2.605, 23.465], [5.133, 1.356, 21.879], [-0.115, 1.31, 23.832], [1.675, 7.026, 19.733], [6.884, 9.002, 23.89], [4.952, 8.463, 18.417], [5.133, 6.604, 21.882], [-0.038, 0.156, 20.277], [8.636, 2.605, 23.465], [1.635, 7.858, 23.469], [2.199, 8.066, 17.846], [6.966, 0.765, 15.544], [-0.114, 5.196, 22.366], [5.137, 9.327, 22.073], [3.386, 5.194, 22.364], [6.886, 1.31, 23.836], [0.044, 3.329, 15.281], [6.886, 5.193, 22.364], [1.634, 6.608, 21.884], [1.636, 2.606, 23.461], [6.887, 10.444, 22.362], [3.385, 3.752, 23.889], [0.106, 9.925, 14.292], [1.001, 9.506, 16.182], [5.833, 9.759, 13.146], [6.752, 8.438, 16.586], [9.486, 1.392, 15.482], [6.696, 4.625, 18.004], [4.74, 3.237, 18.755], [6.779, 5.426, 20.109], [7.393, 8.397, 14.392], [8.073, 1.398, 14.167], [4.923, 1.607, 15.938], [3.982, 3.609, 16.083], [7.203, 7.988, 19.609], [1.679, 8.269, 13.989], [7.379, 4.773, 12.412], [2.216, 0.404, 17.945], [1.079, 6.966, 15.739], [5.242, 7.737, 14.554], [8.426, 0.109, 18.077], [8.023, 8.027, 12.409], [3.758, 8.9, 13.542], [4.589, 5.053, 15.139], [8.608, 10.284, 13.674]]}, "run_times": ["melt and quench of 2 cells with the learned potential PET-MAD, 64 runs (167 atoms): 2,063 to 5,557 s each on 4 vCPUs (AMD EPYC, Intel Xeon).", "r²SCAN relaxation, 128 runs (167 atoms): 404 to 10,695 s each on 16 vCPUs (AMD EPYC, Intel Xeon).", "HSE06 single point, 3 runs (167 atoms): 471 to 1,102 s each on 16 vCPUs (AMD EPYC, Intel Xeon)."]}